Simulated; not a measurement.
{"formula": "SrLa3Pt", "space_group": "P2_1/m", "property": "Bader charges", "method": {"name": "r²SCAN, with Bader's analysis of the density", "program": "our DFT code", "known_error": "In our tests on over 100 crystals, our DFT code's and VASP's mean charges of an element differed by 0.01 e in the median, and by about 0.3 e at most, in perchlorates, where our DFT code's match a calculation with all the electrons."}, "notes": ["Sites are numbered by element in the order of the structure's list, and are given only where an element's atoms differ by 0.05 e or more.", "A Bader charge is not an oxidation state: in a salt it's usually smaller, and in an alloy it also counts how the atoms share the space.", "Our own script averages the atoms' charges, and gives any maximum of the density on a bond between two like atoms of a non-metal or metalloid to those atoms.", "The values leave out spin–orbit coupling."], "caution": "Some of these results are doubtful; see the notes after them.", "values": {"mean_charges_e": null}, "structure": {"cell": {"a": 6.522, "b": 7.53, "c": 7.748, "beta": 96.54}, "sites": [["Sr", "2e", 0.0265, 0.25, 0.0974], ["La", "2e", 0.9119, 0.25, 0.5755], ["La", "4f", 0.4552, 0.0037, 0.7388], ["Pt", "2e", 0.3277, 0.25, 0.459]], "relaxed_in": "r²SCAN", "starting_structure": "a calculated one from the Alexandria database"}, "ground_state": {"method": "r²SCAN", "program": "our DFT code", "energy_above_hull_meV_per_atom": 86, "magnetic_order": "ferromagnetic", "kind_of_order_is_decided_in_this_method": false}, "notes_on_the_results": {"notes": ["A run for this analysis departs from the ground state's: a moment differs by 0.21 μB. So one of the two isn't converged, or they are in different states. For that reason its figures, which follow, don't count as the crystal's values.", "Bader charges, in e, as each element's mean: Sr +1.04, La +0.42 and Pt −2.30.", "Where an element's atoms differ, their charges by site are: La1 +0.50 and La2 +0.38.", "The atoms' regions have mean volumes, in Å³, of: Sr 27.9, La 41.2 and Pt 37.5.", "The remaining notes are on the crystal's structure and ground state.", "The magnetic order is undecided, since a rougher run with opposed spins, which are slight within the atomic spheres, ended near or below parallel spins and wasn't followed up. DFT often gives a metal weak moments that the real one lacks, so this one's may not be real."]}, "run_times": {"this_property": ["Our DFT code, r²SCAN single point with Bader charges (10 atoms, 240 k-points, spin-polarised): 2.6 min on 16 vCPUs (AMD EPYC)."]}}